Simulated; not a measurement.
{"step": "NH* → H* + N*", "face": "Ti₅Si₃(0001)", "about": "Part of a network of reactions for the thermal atomic layer deposition of Ti5Si3 on itself. The slab was cut from the crystal at rev-vdW-DF2's lattice (a = 7.444, c = 5.105 Å), and is 7.7 Å thick, with its lowest 53% of atoms held and Si and Ti outermost. In rev-vdW-DF2 it had the lowest surface energy of 13 endings of 3 low-index faces that aren't polar, each in its smallest cell, at chemical potentials midway between those of the film's equilibria with its two neighbouring solids. It's a magnet in rev-vdW-DF2, with up to 0.3 μB on an atom, and the learned potentials that proposed its structures take no spin. In rev-vdW-DF2's tests of this slab with Cl, CO and an adatom, a finer k-mesh than the energies' moved an energy of adsorption by up to 0.005 eV (0.2%), and more held layers by 0.08 eV (3.8%), where the percentages are of those energies' mean size. The moments lie in the slab's held underside, and the calculated crystal has none. They vary by a few μB a cell with the method and the k-mesh, at little cost in energy. r²SCAN+rVV10 would make the clean slab a stronger magnet, and 10 meV an atom lower than without spin, but that state isn't used.", "method": "Plane-wave PAW DFT in our DFT code. rev-vdW-DF2 made the structures and vibrations, from starts that learned potentials proposed, and r²SCAN+rVV10, optB88-vdW and RPBE are single points on those structures. optB88-vdW is close kin to rev-vdW-DF2, so their agreement shows little, and RPBE has no dispersion, so it binds large fragments too weakly. A star marks what is adsorbed. Each fragment is alone in its cell on a clean face, where a film that grows is crowded and rough. Energies are electronic, with no zero-point energy unless they say so. The slab is Ti54Si36, with its lowest 48 atoms held, in a cell of 1.44 nm² by 22.5 Å, with a dipole correction. Its k-mesh is 2×2 shifted for structures and 3×3 shifted for energies, which are extrapolated from a Gaussian smearing of 0.2 eV. Each energy had a search for lower electronic states. rev-vdW-DF2's also tested for a magnet, and the other methods have spin only where it found one. Wavenumbers are with the slab held still, so by the reduced mass the stretch of a bond to one of its atoms is too low, by up to about half where that atom is much the lighter. Reactants and products are each at their lowest found, and apart, from runs that aren't among those timed here. Atoms count as bonded within 1.22 times the sum of their covalent radii plus 0.1 Å, and hollows of different stacking aren't told apart.", "search": "The learned potential PET-MAD began 18 scans and 40 guesses with the bonds half made, and refined the lowest, which it also tried at 24 other places. Another learned potential climbed from 32 copies of the lowest tops. DFT tried 1 of the lowest paths, and a lower one may exist. Moves between sites and conformers are taken to be faster than the step. One calculator jumped between all these structures, which is the likely cause of any warning on its trajectory's energy.", "known_errors": ["Against 15 barriers of small molecules on Ru, Rh, Ir and NiAl, derived from measurements (three are those of functionals that match molecular beams, one of them RPBE), the mean absolute error was 0.41 eV (46% of the mean size) in rev-vdW-DF2, 0.50 (55%) in r²SCAN+rVV10, 0.35 (39%) in optB88-vdW and 0.16 (18%) in RPBE. On average rev-vdW-DF2 put the 7 from the gas 0.56 eV (77%) too low, the 5 splittings on the surface 0.29 eV (31%) too low and the 3 recombinations 0.28 eV (22%) too high. In rev-vdW-DF2, 29 differences between them of over 0.2 eV (0.87 on average) were 58% off, and 86% had the right sign. So rev-vdW-DF2 missed our pass mark (0.2 eV and 25%, with differences under 50% off and 85% right in sign). RPBE met it. Trends between faces are barely tested. No measured case had a halogen, a precursor or a large ligand, or was on Mo or a silicide.", "A random 162 steps were searched again on PET-MAD alone, about three times as hard and from another seed. In rev-vdW-DF2 its top was over 0.1 eV lower (about 14% of a typical barrier) in 24, and that much higher in 11. Only 10 of the lower ones were converged saddles that lead to the products, and those were at most 0.5 eV lower.", "As a test of the program alone, VASP made r²SCAN+rVV10 single points on the same structures for 1099 steps of smaller fragments without spin. Its barriers differed from our DFT code's by a mean 0.004 eV (0.6% of their mean size), and by at most 0.03."], "outcome": "The top is a saddle that was converged on DFT's forces, with a negative curvature along its mode. DFT relaxations from its two sides gave the structures before and after it. Those could stop at 0.05 eV/Å, so either may be a shelf and no true minimum.", "top_above_the_reactants_eV": {"rev-vdW-DF2": 0.95, "r²SCAN+rVV10": 1.02, "optB88-vdW": 1.01, "RPBE": 1.04, "range": "0.09 eV, 9% of their mean size (0.07 eV without RPBE)"}, "reaction_energy_eV": {"rev-vdW-DF2": -2.8, "r²SCAN+rVV10": -2.84, "optB88-vdW": -2.83, "RPBE": -2.4, "range": "0.44 eV, 16% of their mean size (0.04 eV without RPBE)", "signs": "agree"}, "rates": {"about": "By transition-state theory, at kT/h over the highest in free energy of the top and the two sides, with no tunnelling, diffusion or count of equivalent paths. Where two fragments meet, a constant is per site, and is to be multiplied by both coverages. The adsorbate's atoms vibrate harmonically on a rigid slab, with imaginary modes and those under 50 cm⁻¹ raised to that, which understates the entropy of what is loosely bound.", "°C": [200, 300, 400], "forward": {"rev-vdW-DF2_zero_point_change_to_the_top_eV": -0.13, "rev-vdW-DF2_prefactor_over_the_top_at_300_°C_per_s": "6.4e+12", "log10_rate_constant_per_s": {"rev-vdW-DF2": [4.0, 5.5, 6.6], "r²SCAN+rVV10": [3.3, 5.0, 6.2], "optB88-vdW": [3.4, 5.1, 6.3], "RPBE": [3.1, 4.8, 6.0], "range": [0.9, 0.7, 0.6], "range_without_RPBE": [0.7, 0.5, 0.4]}}, "backward": {"rev-vdW-DF2_zero_point_change_to_the_top_eV": -0.07, "rev-vdW-DF2_prefactor_over_the_top_at_300_°C_per_s": "1.6e+13", "log10_rate_constant_per_s": {"rev-vdW-DF2": [-26.1, -19.2, -14.3], "r²SCAN+rVV10": [-27.3, -20.1, -15.1], "optB88-vdW": [-26.9, -19.9, -14.9], "RPBE": [-22.8, -16.5, -12.0], "range": [4.5, 3.6, 3.1], "range_without_RPBE": [1.2, 0.9, 0.8]}}}, "in_rev-vdW-DF2": {"apart": {"NH*": "N to 3 Ti", "H*": "H to 3 Ti", "N*": "N to 6 Ti"}, "along_the_path": {"before": {"eV_against_the_top_on_the_structures_mesh": -0.97, "parting_N1–H2_Å": 1.03, "bonded": "N to 3 Ti"}, "top": {"eV_against_the_top_on_the_structures_mesh": 0.0, "parting_N1–H2_Å": 1.37, "bonded": "N to 3 Ti; H to 2 Ti"}, "after": {"eV_against_the_top_on_the_structures_mesh": -0.71, "parting_N1–H2_Å": 2.22, "bonded": "N to 3 Ti; H to 1 Si and 2 Ti"}}, "at_the_top": {"bonds_to_the_slab_Å": {"N1–Ti(s)": [1.89, 1.99, 1.99], "H2–Ti(s)": [1.96, 1.96]}, "bader_charge_e": "not given, as its basins were doubtful", "work_function_eV": {"clean": 4.54, "with_it": 4.55}, "d_band_centre_of_the_bonded_atoms_when_clean_eV": 0.95, "moment_of_the_cell_μB": {"clean": 2.07, "with_it": 2.22}, "largest_move_of_a_slab_atom_Å": 0.26, "wavenumbers_cm-1": "1342i 288 394 494 1053 1102", "structure_Å": "N1 0.00 0.00 0.75; H2 0.00 1.35 0.95; Ti(s) 0.00 -1.68 -0.11; Ti(s) -1.53 0.88 -0.17; Ti(s) 1.53 0.88 -0.17"}}, "doubts": ["Some of these results are doubtful; see the notes after them."], "notes_on_the_results": {"doubts": ["NH* has no spin in r²SCAN+rVV10, which would make the slab a stronger magnet. Its energy includes rev-vdW-DF2's change with spin less the clean slab's, of -0.02 eV.", "NH* had the program's warning on its electronic state: unconfirmed state.", "H* has no spin in r²SCAN+rVV10, which would make the slab a stronger magnet. Its energy includes rev-vdW-DF2's change with spin less the clean slab's, of -0.03 eV.", "H* had the program's warning on its electronic state: changed order, unconfirmed state.", "N* has no spin in r²SCAN+rVV10, which would make the slab a stronger magnet. Its energy includes rev-vdW-DF2's change with spin less the clean slab's, of -0.01 eV.", "N* had the program's warning on its electronic state: unconfirmed state.", "N* has an atom of N sunk below the slab's outer ones, and lies 1.59 eV in rev-vdW-DF2 under its lowest pose without that. Sites under a face weren't sought, so another face's or fragment's may have been missed.", "The top has no spin in r²SCAN+rVV10, which would make the slab a stronger magnet. Its energy includes rev-vdW-DF2's change with spin less the clean slab's, of -0.02 eV.", "The top had the program's warning on its electronic state: unconfirmed state."]}, "run_times": ["a search for a fragment's poses with the learned potential PET-MAD (92 atoms): 105 s on 16 vCPUs (AMD EPYC).", "a search for a step's saddles with the learned potential PET-MAD (92 atoms): 947 s on 16 vCPUs (Intel Xeon).", "rev-vdW-DF2 search for a saddle and its ends in our DFT code, with the learned potential PET-MAD choosing the steps (92 atoms): 1,361 s on 16 vCPUs (AMD EPYC).", "rev-vdW-DF2 relaxation of a slab in our DFT code (90 atoms): 360 s on 16 vCPUs (AMD EPYC).", "rev-vdW-DF2 single point on a slab in our DFT code, with a search for lower electronic states, 5 runs (90 to 92 atoms): 76 to 4,600 s each on 16 vCPUs (AMD EPYC, Intel Xeon).", "r²SCAN+rVV10 single point on a slab in our DFT code, with a search for lower electronic states, 2 runs (90 to 92 atoms): 187 to 294 s each on 16 vCPUs (AMD EPYC, Intel Xeon).", "optB88-vdW single point on a slab in our DFT code, with a search for lower electronic states, 2 runs (90 to 92 atoms): 1,052 to 1,603 s each on 16 vCPUs (AMD EPYC, Intel Xeon).", "RPBE single point on a slab in our DFT code, with a search for lower electronic states, 2 runs (90 to 92 atoms): 727 to 799 s each on 16 vCPUs (AMD EPYC).", "searches for saddles and their ends with a learned potential, and not DFT (92 atoms): 14 s on one shared H100.", "rev-vdW-DF2 force constants of an adsorbate by finite differences in our DFT code (92 atoms): 916 s on 16 vCPUs (Intel Xeon)."]}